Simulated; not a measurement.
{"formula": "Na2BeSnAs2", "space_group": "P3m1", "property": "refractive index and optical absorption", "method": {"name": "r²SCAN by independent particles, moved to HSE06's gap, without excitons, local fields, phonons or spin–orbit coupling", "program": "dft", "known_error": "In our tests on 54 crystals with direct gaps over 1.2 eV, it missed the refractive index measured below the gap by 3% on average, while Abbe numbers were about a quarter too high, and absorption near the edge was often only half the measured."}, "notes": ["Local fields would lower the index and the absorption most for light polarised perpendicular to its layers. In our tests on four layered semiconductors, that index less the one within the layers was 0.2 to 0.6 too high, so a large birefringence may be half the real one, and a small one many times too small or of the wrong sign.", "The onsets share the error of HSE06's gap. In our tests on 150 semiconductors to which it gave 1 to 4 eV, HSE06 missed the measured gap by 0.3 eV on average, and was up to about 1 eV too narrow in ionic ones.", "The remaining notes are on the crystal's structure and ground state.", "With spin–orbit coupling a gap in r²SCAN is usually too narrow, so it needn't be nearer the real one than the gap without."], "caution": "Some of these results are doubtful; see the notes after them.", "structure": {"cell": {"a": 3.893, "c": 10.544}, "sites": [["Na", "1a", 0, 0, 0], ["Na", "1a", 0, 0, 0.4232], ["Be", "1b", "1/3", "2/3", 0.2112], ["Sn", "1c", "2/3", "1/3", 0.7482], ["As", "1b", "1/3", "2/3", 0.6146], ["As", "1c", "2/3", "1/3", 0.2088]], "relaxed_in": "r²SCAN", "starting_structure": "a calculated one from the Open Quantum Materials Database"}, "values": {"refractive_index_at_long_wavelengths": 3.05, "electronic_permittivity": 9.29, "refractive_index_at_589_nm": 3.92, "refractive_index_at_589_nm_by_polarisation": {"across c": 4.16, "along c": 3.38}, "birefringence_at_long_wavelengths": 0.434, "birefringence_at_589_nm": 0.786, "abbe_number": null, "onset_of_direct_absorption_at_1_per_μm_eV": 1.66, "onset_above_band_gap_eV": 0.62, "onset_of_direct_absorption_at_10_per_μm_eV": 2.31, "direct_absorption_at_589_nm_per_μm": 1.7, "efficiency_of_an_ideal_solar_cell_0.5_μm_thick_by_direct_absorption_percent": 15.6}, "ground_state": {"method": "r²SCAN", "program": "dft", "energy_above_hull_meV_per_atom": 27, "magnetic_order": "none"}, "notes_on_the_results": {"notes": ["Every transition is moved up by 0.10 eV, which makes the least direct gap 1.49 eV, as in HSE06. The band gap in HSE06 is 1.04 eV, and without phonons nothing is absorbed between the two.", "The transition across r²SCAN's least direct gap, at A, is allowed: its Kane energy 2|p|²/m is 5.47 eV, as a mean over polarisations (8.2 across c and 0.00 along c). That is summed over the 2 transitions within about 0.03 eV of the lowest.", "Some polarisation reaches 1 per μm at 1.57 eV, and at 2.18 eV all of them do, a spread of 0.62 eV. By axis, it is first reached at 1.57 eV across c and 2.18 eV along c.", "Up to 8 eV, the mean ε₂, smoothed by 0.1 eV, has peaks of 15 at 2.9 eV and 13 at 5.4 eV.", "Light of 589 nm lies above the direct gap, so the index there is the real part of a complex one, which we haven't tested and which can change fast with the wavelength. The mean index rises by 0.3476 from 656 to 486 nm, for an Abbe number of 8.4, which doesn't count, since the crystal absorbs at or near those wavelengths.", "Sunlight (AM1.5G) offers 46.3 mA/cm² above the band gap of 1.04 eV, of which a film 500 nm thick on a mirror, with no reflection at its front, absorbs 23.3 by direct transitions. With only the radiative loss of a perfect absorber with that gap, a film's efficiency would be 15.6%. With so indirect a gap a real film also absorbs with a phonon's help, as silicon does, and could be far more efficient.", "Spin–orbit coupling, which is left out, narrows the least direct gap by 0.15 eV, and may move the onsets by as much.", "The remaining notes are on the crystal's structure and ground state.", "At its size, the gap in r²SCAN is typically 20 to 40% too narrow, by our tests, and can be under half the real one."]}, "run_times": {"this_property": ["HSE06 single point with band energies (6 atoms, 144 k-points, bands at 5 k-points): 44 s on 16 vCPUs (Intel Xeon).", "r²SCAN single point with independent-particle optics (6 atoms, 243 k-points, 59 bands, k·p interpolation between the k-points): 31 s on 4 vCPUs (Intel Xeon).", "r²SCAN single point with independent-particle optics (6 atoms, 243 k-points, 1 k-point for the optics, 10 empty bands): 12 s on 4 vCPUs (Intel Xeon).", "Together these used 15 vCPU-minutes."]}}